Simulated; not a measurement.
{"property": "how strain changes a point defect's energies", "host": "fcc Au", "formula": "Au", "defect": "Sb on a site of Au", "symbol": "Sb_Au", "method": "Plane-wave PAW DFT, in a supercell of 108 sites with 6×6×6 k-points, Methfessel–Paxton smearing of 0.2 eV and the defect's own symmetry, at 0 K and without vibrations, dispersion or spin–orbit coupling. It started on that site and was rattled and relaxed, and no other site was searched. PBEsol relaxed the atoms to 0.005 eV/Å without strain, and to 0.01 at each strain of the series. r²SCAN and RPBE each moved the atoms again, without strain. Each method has its own lattice and elastic constants, and its cutoff's middle is 390 eV in PBEsol, 450 eV in r²SCAN and 390 eV in RPBE. Each relaxed cell was searched for lower electronic states of that symmetry. A strained one starts from the unstrained structure and magnetic order, so another form may come lower under strain. Dipoles come from the stress less the perfect supercell's, averaged over the defect's own symmetry.", "known_error": "On about 4×4×4 k-points the main method (PBEsol, or RPBE in Fe, Co and Ni) missed 63 measured volumes of solutes and vacancies in elemental metals by just over 25% of their mean size on average, with every clear sign right, which narrowly fails a mark that was set beforehand. It was worst in iron and for both vacancies that were checked, whose contractions came out about twice the measured ones. No compound was checked. The series' departures from straight lines depend on the k-mesh, and are unsure.", "definitions": "Strain and stress are positive in tension. The conventional cell's a lies along x and its b in the plane of x and y, and tensors are listed as xx, yy, zz, yz, xz and xy. The elastic dipole is minus the formation energy's slope in the strain, with the atoms' chemical potentials fixed. The relaxation volume is that energy's slope in the pressure, where 1 Å³ is 6.24 meV/GPa. It's the crystal's change of volume at a fixed number of sites. An atom's listed neighbours are only its nearest, and may leave out bonds that are over about a tenth longer. Under biaxial strain the crystal is a film on the named plane with a free face, and under uniaxial stress a bar along the named direction with free sides, both by linear elasticity.", "notes": [], "host_crystal": {"space_group": "Fm-3m", "a_b_c_Å": {"PBEsol": [4.083, 4.083, 4.083], "r²SCAN": [4.124, 4.124, 4.124], "RPBE": [4.198, 4.198, 4.198]}, "volume_per_atom_Å3": {"PBEsol": 17.01, "r²SCAN": 17.54, "RPBE": 18.5}, "bulk_modulus_GPa": {"PBEsol": 175, "r²SCAN": 154, "RPBE": 121}, "elastic_constants_in_PBEsol_GPa": {"C11": 193, "C12": 166, "C44": 34}}, "structure_in_PBEsol": {"point_group_within_0.04_Å": "m-3m", "in_words": "One Sb has 12 Au at 2.93 Å, and lies on a site of Au, which in the perfect crystal has 12 neighbours at a mean 2.89 Å.", "nearest_atoms_Å": ["Sb 0.00 0.00 0.00", "Au 2.07 2.07 0.00", "Au 2.07 0.00 2.07", "Au 2.07 0.00 -2.07", "Au -2.07 2.07 0.00", "Au -2.07 -2.07 0.00", "Au 0.00 -2.07 -2.07", "Au -2.07 0.00 2.07", "Au 0.00 2.07 2.07", "Au 0.00 -2.07 2.07", "Au 2.07 -2.07 0.00", "Au -2.07 0.00 -2.07", "Au 0.00 2.07 -2.07"]}, "Bader_charges_and_volumes_in_PBEsol": "Sb +0.77 e and 17.0 Å³", "elastic_dipole_eV": {"PBEsol": [7.8, 7.8, 7.8, 0.0, 0.0, 0.0], "r²SCAN": [6.8, 6.8, 6.8, 0.0, 0.0, 0.0], "RPBE": [5.6, 5.6, 5.6, 0.0, 0.0, 0.0]}, "relaxation_volume_Å3": {"PBEsol": 7.1, "r²SCAN": 7.0, "RPBE": 7.4}, "slopes_of_the_formation_energy": {"meV_per_%_of_biaxial_strain": {"(1 1 1)": {"PBEsol": -49, "r²SCAN": -36, "RPBE": -32}}, "meV_per_%_of_strain_under_uniaxial_stress": {"[1 0 0]": {"PBEsol": -6, "r²SCAN": -4, "RPBE": -4}}}, "agreement_of_the_methods": "Each of the defect's volumes and slopes has 3 methods. Of the 2 that aren't close to zero, they agree on every sign, and their range is a median 19% of the largest size.", "series_in_PBEsol": {"hydrostatic_pressure": {"volume_change_%": [-1.5, 0.0, 1.5], "pressure_GPa": [2.75, 0.0, -2.5], "defect": {"change_in_formation_energy_meV": [118, 0, -115], "mean_distance_from_Sb_to_its_12_nearest_Au_Å": [2.913, 2.93, 2.946]}}, "biaxial_strain_on_(1 1 1)": {"strain_%": [-2.0, -1.0, 0.0, 1.0, 2.0], "stress_GPa": [-4.1, -1.83, 0.0, 1.45, 2.59], "volume_change_per_unit_strain": 0.62, "defect": {"change_in_formation_energy_meV": [56, 23, 0, -71, -129], "mean_distance_from_Sb_to_its_12_nearest_Au_Å": [2.917, 2.923, 2.93, 2.938, 2.946]}}, "uniaxial_stress_along_[1 0 0]": {"strain_%": [-1.0, 0.0, 1.0], "stress_GPa": [-0.35, 0.0, 0.42], "volume_change_per_unit_strain": 0.07, "defect": {"change_in_formation_energy_meV": [3, 0, -9], "mean_distance_from_Sb_to_its_12_nearest_Au_Å": [2.929, 2.93, 2.931]}}}, "run_times": ["PBEsol relaxation, in the DFT code (108 atoms): 41 s on 32 vCPUs (AMD EPYC).", "PBEsol relaxation and search for lower states of the perfect supercell, in the DFT code (108 atoms): 96 s on 32 vCPUs (Intel Xeon).", "PBEsol relaxation and search for lower states, in the DFT code (108 atoms): 336 s on 32 vCPUs (Intel Xeon).", "PBEsol relaxations and searches for lower states under strain of the perfect supercell, in the DFT code, 3 runs (108 atoms): 174 to 736 s each on 32 vCPUs (AMD EPYC).", "PBEsol relaxations and searches for lower states under strain, in the DFT code, 3 runs (108 atoms): 333 to 951 s each on 32 vCPUs (AMD EPYC, Intel Xeon).", "r²SCAN relaxation and search for lower states of the perfect supercell, in the DFT code (108 atoms): 199 s on 32 vCPUs (AMD EPYC).", "r²SCAN relaxation and search for lower states, in the DFT code (108 atoms): 284 s on 32 vCPUs (AMD EPYC).", "RPBE relaxation and search for lower states of the perfect supercell, in the DFT code (108 atoms): 80 s on 32 vCPUs (AMD EPYC).", "RPBE relaxation and search for lower states, in the DFT code (108 atoms): 93 s on 32 vCPUs (AMD EPYC)."]}